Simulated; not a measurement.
{"formula": "Hf2Co12P7", "space_group": "P-6", "property": "magnetic moments under pressure", "method": {"name": "r²SCAN, from cells of slightly less and more volume with the shape and atoms relaxed, at 0 K", "program": "dft", "known_error": "In our tests of r²SCAN on three strongly magnetic metals, the net moment's fall with pressure was within 12% of the measured one in two of them, but three times too small in YFe₂, and in 29 crystals whose d ln m/d ln V was 1 or more, another meta-GGA found no magnetic order in half, and typically differed by a factor of two in the rest."}, "notes": ["The values leave out spin–orbit coupling.", "The remaining notes are on the crystal's structure and ground state.", "r²SCAN can give a metal moments that are too large, or that the real one lacks, and can choose the wrong order."], "values": {"log_moment_slope_with_log_volume": 0.93, "hydrostatic_bulk_modulus_GPa": 234}, "structure": {"cell": {"a": 8.827, "c": 3.527}, "sites": [["Hf", "1a", 0, 0, 0], ["Hf", "1d", "1/3", "2/3", 0.5], ["Co", "3j", 0.1039, 0.3968, 0], ["Co", "3j", 0.3915, 0.2137, 0], ["Co", "3k", 0.0508, 0.7712, 0.5], ["Co", "3k", 0.5338, 0.099, 0.5], ["P", "1e", "2/3", "1/3", 0], ["P", "3j", 0.0785, 0.6278, 0], ["P", "3k", 0.2576, 0.0421, 0.5]], "relaxed_in": "r²SCAN", "starting_structure": "a calculated one from the Materials Cloud three-dimensional crystals database, as copied in the data set Massive Atomic Diversity"}, "ground_state": {"method": "r²SCAN", "program": "dft", "energy_above_hull_meV_per_atom": 0, "magnetic_order": "ferromagnetic"}, "notes_on_the_results": {"notes": ["With 2% less and more volume (steps of 0.02 in ln V), and the shape and atoms relaxed, in the same magnetic order, the pressure changes by +4.91 and −4.46 GPa, which is a bulk modulus of 234 GPa. Each 1% of volume changes a by 0.31% and c by 0.38%.", "The integral of the spin density's size, which is 0.44 μB per atom, changes by −1.80% when squeezed and by +1.91% when stretched, so d ln m/d ln V is 0.93. The net moment changes by −0.083 and +0.092 μB per formula unit."]}, "run_times": {"this_property": ["r²SCAN relaxation in a fixed cell, 5 runs (21 atoms, 504 k-points, spin-polarised): from 97 s (1 step) to 3.4 min (4 steps) on 16 vCPUs (AMD EPYC), summing to 13 min."]}}